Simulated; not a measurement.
{"formula": "Ba3CaF8", "space_group": "I4/mmm", "property": "electronic permittivity and Born charges", "method": {"name": "HSE06 perturbation theory, with the ions held, on the structure from r²SCAN", "program": "dft", "known_error": "In our tests of HSE06 on 19 crystals without moments, the electronic permittivity was typically 2% from the measured one, and at worst 35% too low."}, "notes": ["The indices and the reflectance, at normal incidence, hold well below the gap and above the vibrations, and the polarisability is by Clausius and Mossotti's relation. A single permittivity is a mean over directions, and the single index and the reflectance follow from the mean electronic permittivity. The principal indices are listed lowest first, and the birefringence is their spread.", "Tensors have x along a and y in the plane of a and b, and a Born tensor is that of the atom at its site's listed position, with a row for each direction of the field. An element's sites are numbered in the structure's order.", "The structure's stability wasn't tested in HSE06.", "The remaining notes are on the crystal's structure and ground state.", "The gap of a halide in r²SCAN is typically 25 to 35% too narrow, by our tests."], "structure": {"cell": {"a": 6.019, "c": 11.979}, "sites": [["Ba", "2a", 0, 0, 0], ["Ba", "4d", 0, 0.5, 0.25], ["Ca", "2b", 0, 0, 0.5], ["F", "16m", 0.2343, 0.2343, 0.382]], "relaxed_in": "r²SCAN", "starting_structure": "a calculated one from the Alexandria database"}, "values": {"electronic_permittivity": 2.2, "refractive_index": 1.48, "principal_refractive_indices": [1.483, 1.484, 1.484], "birefringence": 0.001, "reflectance_below_the_gap": 0.038, "electronic_polarisability_Å3_per_formula_unit": 14.8, "electronic_permittivity_tensor": [[2.2, 0, 0], [0, 2.2, 0], [0, 0, 2.2]], "born_charges_e": [{"site": "Ba1", "mean": 2.57, "tensor": [[2.62, 0, 0], [0, 2.62, 0], [0, 0, 2.46]]}, {"site": "Ba2", "mean": 2.57, "tensor": [[2.54, 0, 0], [0, 2.54, 0], [0, 0, 2.61]]}, {"site": "Ca", "mean": 2.4}, {"site": "F", "mean": -1.26, "tensor": [[-1.26, 0.03, -0.03], [0.03, -1.26, -0.03], [-0.02, -0.02, -1.26]]}]}, "ground_state": {"method": "r²SCAN", "program": "dft", "energy_above_hull_meV_per_atom": 38, "magnetic_order": "none"}, "run_times": {"this_property": ["HSE06 single point (12 atoms, 16 k-points): 4 s on 16 vCPUs (AMD EPYC).", "HSE06 DFPT permittivity and Born charges with their ground state (12 atoms, 16 k-points, further k-points of its own for the field's response): 26 s on 16 vCPUs (Intel Xeon).", "Together these used 8.0 vCPU-minutes."]}}